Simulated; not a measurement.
{"formula": "MgMn4GaC2", "space_group": "P-6m2", "property": "orbital make-up of the electronic states", "method": {"name": "r²SCAN, with Löwdin's projections of the states", "program": "our DFT code", "known_error": "In our tests on 61 crystals, our DFT code and VASP agreed within 0.05 eV on a centre and 1 point on a share nine times in ten, but another choice of orbitals often changes a share by 10 to 60% of itself, and typically moves a centre by 0.1 eV, or by 0.3 for an early metal's d and 0.7 for a metal's p."}, "notes": ["Our DFT code projects the states on free atoms' orbitals, made orthogonal by Löwdin's method, and our own script averages over energy, so counts and shares are approximate.", "A shell's centre is the mean energy of the middle 80% of its filled states, over all its element's atoms, and its marks are the means around their 10% and 90% points. Its count includes its share of the bonds, so a formally empty shell has one too.", "Energies are from the Fermi level, and states are counted down to −12 eV, or −17 for Ga 4s, Ga 4p and C 2p. A shell may have gaps between its marks, so its centre is a mean and needn't be a level. Weight in a distant band can pull a mark far out, and the centre too.", "Densities of states are of both spins, and are converged to about 5%, except beside narrow peaks and in dips. Those at the Fermi level are averaged over about 0.1 eV, so beside a steep edge they take in its tail.", "The rest of the states lies in shells that aren't named, such as most elements' outer s, or in no orbital, as between the atoms. Most metals' empty p shells aren't projected on, so their neighbours' counts and shares take in part of that weight.", "The remaining notes are on the crystal's structure and ground state.", "r²SCAN can give a metal moments that are too large, or that the real one lacks, and can choose the wrong order."], "structure": {"cell": {"a": 2.928, "c": 13.023}, "sites": [["Mg", "1a", 0, 0, 0], ["Mn", "2g", 0, 0, 0.3427], ["Mn", "2h", "1/3", "2/3", 0.1816], ["Ga", "1d", "1/3", "2/3", 0.5], ["C", "2i", "2/3", "1/3", 0.2596]], "relaxed_in": "r²SCAN", "starting_structure": "a calculated one from the Open Quantum Materials Database"}, "values": {"filled_shells": {"Mn 3d": {"electrons_per_atom": 5.6, "centre_eV": -2.89, "lower_mark_eV": -5.6, "upper_mark_eV": -1.0}, "Ga 4s": {"electrons_per_atom": 1.2, "centre_eV": -6.81, "lower_mark_eV": -10.0, "upper_mark_eV": -3.0}, "Ga 4p": {"electrons_per_atom": 2.4, "centre_eV": -3.83, "lower_mark_eV": null, "upper_mark_eV": -1.0}, "C 2p": {"electrons_per_atom": 3.4, "centre_eV": -5.3, "lower_mark_eV": -7.0, "upper_mark_eV": -3.0}}, "states_at_the_fermi_level_per_eV_per_atom": 0.3, "mean_states_per_eV_per_atom_in_ranges_from_the_fermi_level": {"−1.5 to 0 eV": 0.46, "−0.3 to 0 eV": 0.37, "0 to 0.3 eV": 0.37, "0 to 1.5 eV": 0.53}, "shares_at_the_fermi_level_percent": {"Mn 3d": 74, "C 2p": 5, "Ga 4p": 5, "Ga 4s": 1, "the rest": 15}, "states_at_the_fermi_level_per_eV_per_atom_of_its_element": {"Mn 3d": 0.44, "Ga 4s": 0.021, "Ga 4p": 0.12, "C 2p": 0.062}}, "ground_state": {"method": "r²SCAN", "program": "our DFT code", "energy_above_hull_meV_per_atom": 28, "magnetic_order": "antiferromagnetic"}, "notes_on_the_results": {"notes": ["Part of Ga 4p lies far down, among the s bands, which pull its lower mark down to −8.6 eV, so that isn't given as a value.", "Within 1.5 eV of the Fermi level the density of states, per eV and atom and averaged over about 0.1 eV, is highest (0.95) at +0.65 eV. It stays above half of that from +0.28 to +1.18 eV. Within 1.5 eV of the Fermi level it is lowest (0.26) at +1.35 eV."]}, "run_times": {"this_property": ["Our DFT code, r²SCAN single point with density of states (8 atoms, 588 k-points, 3,380-point k-mesh for the density of states, spin-polarised): 43 s on 16 vCPUs (AMD EPYC)."]}}